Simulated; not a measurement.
{"formula": "K4BaBr6", "space_group": "Cmcm", "property": "relaxed structure and formation energy", "method": {"name": "r²SCAN+rVV10", "program": "dft", "known_error": "On compounds with a large volume per atom in our tests, it missed measured formation enthalpies by 0.06 eV per atom and volumes by 1.7% on average."}, "notes": ["A learned potential took the relaxation's first steps, and DFT finished it. No distortion of lower symmetry was looked for, except any that an order of spins or orbitals brings, so the crystal may be unstable against one.", "The hull is built from a list of measured and predicted phases of these elements, in the same method. Most of those were relaxed by a learned potential and then loosely by DFT, which in a few left the potential's cell as it was.", "A label such as K1 counts that element's sites, in the structure's order.", "The formation energy is relative to bcc K, bcc Ba and solid Br₂.", "Our list of phases has no other structure of this formula, so none was compared.", "The gap of a halide in r²SCAN+rVV10 is typically 25 to 35% too narrow, by our tests."], "values": {"formation_energy_eV_per_atom": -2.107, "energy_above_hull_meV_per_atom": 30, "cohesive_energy_eV_per_atom": 3.45, "band_gap_eV": 4.88, "gap_is_direct": true, "least_direct_gap_eV": 4.88, "density_g_per_cm3": 3.28, "volume_Å3_per_atom": 35.53, "magnetic_order": "none", "dimensions_of_bonding": 3, "is_polar": false, "nearest_neighbours_Å": {"K–Br": 3.14, "Ba–Br": 3.18}, "neighbours": {"K1 and K2": "6 Br at 3.14 to 3.33 Å [KBr₆ octahedron, angles 82 to 97°]", "Ba": "8 Br (2 at 3.18, 4 at 3.33 and 2 at 3.84 Å)", "Br1": "6 K (2 at 3.22 and 4 at 3.26 Å)", "Br2": "2 K at 3.14 Å and 2 Ba at 3.18 Å", "Br3": "5 K (2 at 3.24, 2 at 3.25 and 1 at 3.33 Å) and 1 Ba at 3.84 Å", "Br4": "3 K (1 at 3.19 and 2 at 3.29 Å) and 2 Ba at 3.33 Å"}, "lowest_mixture_of_other_formulas": [{"formula": "KBr", "space_group": "Fm-3m", "share_of_atoms": 0.727, "formation_energy_eV_per_atom": -1.979, "structure_is_from": "the Materials Project"}, {"formula": "BaBr2", "space_group": "Pnma", "share_of_atoms": 0.273, "formation_energy_eV_per_atom": -2.556, "structure_is_from": "the Materials Project"}], "energy_above_that_mixture_meV_per_atom": 30}, "structure": {"cell": {"a": 4.545, "b": 15.218, "c": 22.602}, "sites": [["K", "8f", 0, 0.0876, 0.1299], ["K", "8f", 0, 0.3577, 0.0388], ["Ba", "4c", 0, 0.8373, 0.25], ["Br", "4a", 0, 0, 0], ["Br", "4c", 0, 0.1906, 0.25], ["Br", "8f", 0, 0.2683, 0.5956], ["Br", "8f", 0, 0.4416, 0.1682]], "relaxed_in": "r²SCAN+rVV10", "before_relaxation": {"source": "a calculated one from the Alexandria database", "space_group": "Cmcm", "cell": {"a": 4.623, "b": 15.683, "c": 23.205}, "sites": [["K", "8f", 0, 0.0909, 0.1294], ["K", "8f", 0, 0.359, 0.0398], ["Ba", "4c", 0, 0.8389, 0.25], ["Br", "4a", 0, 0, 0], ["Br", "4c", 0, 0.1955, 0.25], ["Br", "8f", 0, 0.2697, 0.5925], ["Br", "8f", 0, 0.441, 0.1697]]}}, "notes_on_the_results": {"notes": ["The relaxed crystal is itself among the listed phases, one from Alexandria.", "No moments survive from a start with parallel spins.", "The band gap is direct, at Γ."]}, "run_times": {"relaxation_and_ground_state": ["The learned potential PET-MAD, first guess at the structure, which DFT may not use (22 atoms): 10 s on 4 vCPUs (AMD EPYC).", "r²SCAN+rVV10 single point (22 atoms, 15 k-points, spin-polarised): 34 s on 16 vCPUs (Intel Xeon).", "r²SCAN+rVV10 relaxation, 2 runs (22 atoms): 50 s (54 k-points, 2 steps) and 2.1 min (15 k-points, 7 steps) on 16 vCPUs.", "r²SCAN+rVV10 single point with band energies (22 atoms, 15 k-points, bands at 28 k-points): 34 s on 16 vCPUs (Intel Xeon).", "r²SCAN+rVV10 single point with band energies (22 atoms, 15 k-points, bands at 4 k-points): 46 s on 4 vCPUs (Intel Xeon).", "Together these used 69 vCPU-minutes."]}}